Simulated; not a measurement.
{"material": "Ti₃AlC₂ on 4H-SiC(0001)", "family": "contacts to silicon carbide", "design": {"semiconductor": "4H-SiC", "face": "(0001)", "contact": "Ti3AlC2"}, "name": "Ti₃AlC₂ on 4H-SiC(0001)", "semiconductor": "4H-SiC", "semiconductor_face": "(0001)", "contact": "Ti3AlC2", "contact_structure": "MAX phase", "contact_space_group": "P6_3/mmc", "spin": "none, so any magnetic order is left out", "terminating_element": null, "segregated_element": null, "method": "Periodic cells of alternating semiconductor and contact, each with two interfaces and its own orientation of the contact, which takes the strain. The learned potential PET-MAD chose each cell's endings and arrangement. Our DFT code then relaxed all but the semiconductor's middle in r²SCAN (PAW, 480 eV). A barrier joins r²SCAN's Fermi level to the bulk's HSE06 band edges through the electrostatic potential in that middle, with spin–orbit coupling in the valence edge. It is the named face's, and the interface energy is the mean of that face's and the opposite one's. The interface energy is against the bulk semiconductor and the strained contact, whose strain energy is the learned potential's, at the chemical potentials given, which are in the middle of any range that is left free, and against the pure element for any added atoms. That with no reservoir has each cell at the potentials that favour it least, of those that the two crystals allow. A relaxation has settled once its forces are under 0.12 eV/Å and the next step promises under 0.03 eV, or once they are under 0.35 eV/Å and two steps have gained under 0.03 eV.", "check_against_measurements": {"summary": "This method failed its comparison with measurements on such contacts. Against 8 published barriers of cleanly laid or reacted contacts on bare 6H-SiC, it was 0.39 eV off (root mean square), and 0.18 eV too high on average. Seven more, on oxygen-covered 3C-SiC, were 0.71 eV too low. Over all 15, the difference between two contacts was 0.51 eV off, which is worse than the 0.41 eV of predicting none, and had the right sign in only 12 of 23 pairs that differ by 0.2 eV or more. Most compounds, and interface energies, are unchecked. The calculated gaps are 0.11 to 0.14 eV under the measured ones in Hara's thesis (Kyoto University). So these values are this method's, and aren't known to be a real contact's.", "properties": {}}, "notes": ["on this polar face the barrier is rough, as the potential's slope in the semiconductor's middle is followed in a straight line to the face", "every interface is clean and at 0 K; the search lets the outer 3 to 4 Å of each crystal mix, which for a reactive metal can take up most or all of the contact, as that may be only 11 Å thick", "the search is short and can miss the lowest arrangement, and the barriers have no image lowering or band bending", "the k-mesh is shifted to leave out the zone's centre, so states at a band's very edge aren't sampled; a negative barrier means that the Fermi level lies in the band, and its size is rough", "VASP supplied the band edges' small steps from the k-mesh to the true extrema, and the spin–orbit shift", "the search could add or remove outer atoms, so the element that meets the contact needn't be the one that usually ends this face"], "caution": "Some of these results are doubtful; see the notes after them.", "electron_barrier_eV": 1.15, "hole_barrier_eV": 1.98, "hse06_band_gap_eV": 3.14, "interface_energy_J_per_m2": -1.51, "interface_energy_with_no_reservoir_J_per_m2": 0.87, "values_are": "means over the cells", "cells_without_a_result": 0, "barrier_standard_error_eV": 0.27, "barrier_standard_error_is": "from the 0.27 eV by which such a contact's cells usually scatter", "chemical_potentials_against_the_elements_eV": {"Si": -0.36, "C": -0.36, "Ti": -0.81, "Al": -2.43}, "cells": [{"contact_face": "(0001)", "contact_strains_percent": [0.2, 0.2], "area_angstrom2": 24.6, "formula": "C45Al6Si27Ti27", "electron_barrier_eV": 1.15, "hole_barrier_eV": 1.98, "interface_energy_J_per_m2": -1.51, "rough_electron_barrier_at_the_opposite_face_eV": 0.92, "k_mesh": [6, 6, 1], "largest_force_eV_per_angstrom": 0.087, "relaxation_settled": true, "thickest_mixed_layer_angstrom": 0.0, "contact_atoms": 51, "contact_atoms_over_3.6_angstrom_from_the_semiconductors": 42, "structure_from_the_learned_potential": {"lattice_angstrom": [[0.0, 5.327, 0.0], [-4.614, -2.664, 0.0], [-1.539, -2.665, 47.945]], "species": ["Ti", "Ti", "Ti", "C", "C", "C", "Ti", "Ti", "Ti", "C", "C", "C", "Si", "Si", "Si", "C", "C", "C", "Si", "Si", "Si", "C", "C", "C", "Si", "Si", "Si", "C", "C", "C", "Si", "Si", "Si", "C", "C", "C", "Si", "Si", "Si", "C", "C", "C", "Si", "Si", "Si", "C", "C", "C", "Si", "Si", "Si", "C", "C", "C", "Si", "Si", "Si", "C", "C", "C", "Si", "Si", "Si", "Ti", "Ti", "Ti", "C", "C", "C", "Ti", "Ti", "Ti", "C", "C", "C", "Ti", "Ti", "Ti", "Al", "Al", "Al", "Ti", "Ti", "Ti", "C", "C", "C", "Ti", "Ti", "Ti", "C", "C", "C", "Ti", "Ti", "Ti", "Al", "Al", "Al", "Ti", "Ti", "Ti", "C", "C", "C"], "cartesian_positions_angstrom": [[-1.539, 4.436, -14.504], [-4.615, -0.891, -14.504], [-3.077, 1.772, -14.504], [-3.076, -0.005, -13.266], [-1.538, 2.659, -13.266], [-4.614, 2.659, -13.266], [-3.076, -1.779, -12.09], [-4.614, 0.885, -12.09], [-1.538, 0.885, -12.09], [-4.614, 2.662, -10.398], [-3.077, -0.002, -10.398], [-1.539, 2.662, -10.398], [-4.614, -0.89, -9.757], [-1.538, 4.437, -9.757], [-3.076, 1.773, -9.757], [-3.077, 1.774, -7.872], [-4.615, -0.889, -7.872], [-1.539, 4.438, -7.872], [-1.539, 0.886, -7.239], [-3.077, 3.55, -7.239], [-4.615, 0.886, -7.239], [-1.538, 0.888, -5.351], [-3.075, -1.776, -5.351], [-4.613, 0.888, -5.351], [-4.613, -0.888, -4.722], [-1.538, 4.439, -4.722], [-3.076, 1.775, -4.722], [-4.614, -0.888, -2.836], [-1.538, 4.44, -2.836], [-3.076, 1.776, -2.836], [-3.076, 0.0, -2.205], [0.0, 0.0, -2.205], [-1.538, 2.664, -2.205], [-3.076, 0.0, -0.312], [0.0, 0.0, -0.312], [-1.538, 2.664, -0.312], [-4.614, -0.888, 0.312], [-1.538, 4.44, 0.312], [-3.076, 1.776, 0.312], [-4.614, -0.888, 2.199], [-1.538, 4.44, 2.199], [-3.076, 1.776, 2.199], [-1.538, 0.888, 2.83], [-3.076, -1.776, 2.83], [-4.614, 0.888, 2.83], [-1.538, 0.89, 4.733], [-3.076, -1.775, 4.733], [-4.613, 0.889, 4.733], [-4.614, -0.887, 5.347], [-1.538, 4.441, 5.346], [-3.076, 1.777, 5.347], [-1.537, 4.442, 7.248], [-3.075, 1.778, 7.25], [-4.613, -0.886, 7.25], [-1.537, 2.666, 7.865], [-3.075, 0.002, 7.865], [-4.613, 2.666, 7.865], [-3.078, 0.001, 9.778], [-1.54, 2.664, 9.778], [-4.616, 2.665, 9.778], [-1.54, 4.44, 10.378], [-4.615, -0.888, 10.378], [-3.078, 1.776, 10.378], [-3.075, 0.002, 12.375], [-1.537, 2.666, 12.375], [-4.612, 2.666, 12.375], [-4.612, 0.887, 13.513], [-1.536, 0.887, 13.513], [-3.074, 3.551, 13.513], [-4.612, -0.887, 14.774], [-3.074, 1.777, 14.774], [-1.536, 4.441, 14.774], [-1.536, 2.662, 16.088], [-3.074, -0.001, 16.088], [-4.611, 2.662, 16.088], [-4.612, 0.887, 17.157], [-1.536, 0.887, 17.157], [-3.074, 3.551, 17.157], [-1.54, 4.439, 19.446], [-3.078, 1.775, 19.446], [-4.615, -0.888, 19.446], [-4.617, 0.884, 21.734], [-1.541, 0.884, 21.734], [-3.079, 3.548, 21.734], [-1.54, 2.66, 22.806], [-3.078, -0.004, 22.806], [-4.616, 2.66, 22.806], [-1.54, 4.437, 24.1], [-3.078, 1.773, 24.1], [-4.616, -0.891, 24.1], [-4.617, 0.884, 25.396], [-1.541, 0.884, 25.396], [-3.079, 3.548, 25.396], [-1.542, 2.66, 26.468], [-3.08, -0.004, 26.468], [-4.617, 2.66, 26.468], [-1.542, 4.436, 28.759], [-3.08, 1.772, 28.759], [-4.618, -0.891, 28.759], [-1.54, 2.658, 31.049], [-3.078, -0.006, 31.049], [-4.616, 2.658, 31.049], [-4.616, 0.881, 32.111], [-1.54, 0.881, 32.111], [-3.078, 3.545, 32.111]]}, "structure_relaxed_in_r2scan": {"lattice_angstrom": [[0.0, 5.327, 0.0], [-4.614, -2.664, 0.0], [-1.542, -2.665, 47.924]], "species": ["Ti", "Ti", "Ti", "C", "C", "C", "Ti", "Ti", "Ti", "C", "C", "C", "Si", "Si", "Si", "C", "C", "C", "Si", "Si", "Si", "C", "C", "C", "Si", "Si", "Si", "C", "C", "C", "Si", "Si", "Si", "C", "C", "C", "Si", "Si", "Si", "C", "C", "C", "Si", "Si", "Si", "C", "C", "C", "Si", "Si", "Si", "C", "C", "C", "Si", "Si", "Si", "C", "C", "C", "Si", "Si", "Si", "Ti", "Ti", "Ti", "C", "C", "C", "Ti", "Ti", "Ti", "C", "C", "C", "Ti", "Ti", "Ti", "Al", "Al", "Al", "Ti", "Ti", "Ti", "C", "C", "C", "Ti", "Ti", "Ti", "C", "C", "C", "Ti", "Ti", "Ti", "Al", "Al", "Al", "Ti", "Ti", "Ti", "C", "C", "C"], "cartesian_positions_angstrom": [[-1.54, 4.44, -14.48], [-4.616, -0.888, -14.48], [-3.078, 1.776, -14.48], [-3.078, 0.0, -13.258], [-1.541, 2.664, -13.258], [-4.616, 2.664, -13.258], [-3.08, -1.774, -12.11], [-4.618, 0.89, -12.11], [-1.542, 0.89, -12.11], [-4.614, 2.663, -10.401], [-3.076, -0.001, -10.401], [-1.538, 2.663, -10.401], [-4.615, -0.888, -9.764], [-1.539, 4.439, -9.764], [-3.077, 1.776, -9.764], [-3.076, 1.776, -7.875], [-4.614, -0.888, -7.875], [-1.538, 4.439, -7.875], [-1.538, 0.887, -7.243], [-3.076, 3.551, -7.243], [-4.614, 0.888, -7.243], [-1.538, 0.888, -5.35], [-3.075, -1.776, -5.35], [-4.613, 0.888, -5.35], [-4.613, -0.888, -4.723], [-1.537, 4.44, -4.723], [-3.075, 1.776, -4.723], [-4.614, -0.888, -2.836], [-1.538, 4.44, -2.836], [-3.076, 1.776, -2.836], [-3.076, 0.0, -2.205], [0.0, 0.0, -2.205], [-1.538, 2.664, -2.205], [-3.076, 0.0, -0.312], [0.0, 0.0, -0.312], [-1.538, 2.664, -0.312], [-4.614, -0.888, 0.312], [-1.538, 4.44, 0.312], [-3.076, 1.776, 0.312], [-4.614, -0.888, 2.199], [-1.538, 4.44, 2.199], [-3.076, 1.776, 2.199], [-1.538, 0.888, 2.83], [-3.076, -1.776, 2.83], [-4.614, 0.888, 2.83], [-1.538, 0.889, 4.722], [-3.075, -1.775, 4.722], [-4.613, 0.889, 4.722], [-4.613, -0.887, 5.344], [-1.537, 4.44, 5.344], [-3.075, 1.777, 5.344], [-1.538, 4.44, 7.232], [-3.075, 1.776, 7.232], [-4.614, -0.888, 7.232], [-1.538, 2.664, 7.859], [-3.076, 0.0, 7.859], [-4.613, 2.664, 7.859], [-3.075, -0.001, 9.749], [-1.537, 2.662, 9.749], [-4.613, 2.662, 9.749], [-1.537, 4.438, 10.39], [-4.613, -0.889, 10.39], [-3.075, 1.774, 10.39], [-3.074, -0.002, 12.435], [-1.536, 2.661, 12.435], [-4.612, 2.661, 12.435], [-4.613, 0.886, 13.563], [-1.537, 0.886, 13.563], [-3.075, 3.55, 13.563], [-4.612, -0.89, 14.807], [-3.075, 1.774, 14.807], [-1.537, 4.437, 14.807], [-1.537, 2.661, 16.128], [-3.075, -0.002, 16.128], [-4.612, 2.661, 16.128], [-4.615, 0.887, 17.187], [-1.539, 0.887, 17.187], [-3.077, 3.55, 17.187], [-1.545, 4.441, 19.476], [-3.083, 1.777, 19.476], [-4.621, -0.886, 19.476], [-4.62, 0.888, 21.757], [-1.545, 0.888, 21.757], [-3.083, 3.552, 21.757], [-1.54, 2.661, 22.828], [-3.078, -0.003, 22.828], [-4.616, 2.661, 22.828], [-1.541, 4.437, 24.119], [-3.079, 1.774, 24.119], [-4.617, -0.89, 24.119], [-4.618, 0.886, 25.412], [-1.542, 0.886, 25.412], [-3.08, 3.55, 25.412], [-1.538, 2.659, 26.483], [-3.076, -0.004, 26.483], [-4.614, 2.659, 26.483], [-1.536, 4.434, 28.768], [-3.074, 1.77, 28.768], [-4.612, -0.894, 28.768], [-1.542, 2.661, 31.057], [-3.08, -0.003, 31.057], [-4.618, 2.661, 31.057], [-4.621, 0.887, 32.112], [-1.546, 0.887, 32.112], [-3.083, 3.551, 32.112]]}}], "notes_on_the_results": {"notes": ["a negative interface energy may mean that the two crystals gain by reacting, or may come from where a free chemical potential was put in its range. The barrier is that of the arrangements found, and another search could give a different one", "the search could add or remove atoms at the chemical potentials given, as if from a reservoir, and the interface energy includes what that gained; had the two crystals been their only source, with pure elements left over, the same cells would give 0.87 J/m², or less if those elements reacted in turn"]}, "run_times": ["structure search with the learned potential PET-MAD, 2 runs (105 to 245 atoms): 656 to 1,309 s each on 16 vCPUs (AMD EPYC).", "r²SCAN relaxation in our DFT code (105 atoms): 109 s on 16 vCPUs (AMD EPYC).", "r²SCAN single point in our DFT code (105 atoms): 215 s on 16 vCPUs (AMD EPYC)."]}